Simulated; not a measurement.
{"formula": "KMo2O2Cl7", "space_group": "C2/c", "property": "surface energy and band edges", "of": {"face": "(0 1 0)", "termination": "Cl (out of KCl3), with O2Cl2 at 0.96 Å, 2 Mo at 1.72 Å, 2 Cl at 2.81 Å, KCl2 (out of KCl3) at 3.76 Å and KCl3 at 5.63 Å beneath it as cut"}, "method": {"name": "r²SCAN+U+rVV10 (U = 2.7 eV on Mo) on a slab, with HSE06 for the band edges that are marked so", "program": "dft", "known_error": "Magnets with a gap are untested, and on ten faces of other crystals ionisation energies were on average 0.8 eV too low in r²SCAN and 0.4 eV off in HSE06, and up to 1.7 and 1.1 too low. No slab in those tests had a U."}, "notes": ["The slab was started in the crystal's magnetic order, and no other was tried at the face.", "The moments are sizes, for each element's outermost atoms, however deep those lie. Each is within a sphere whose radius is about 0.4 of its atom's shortest bond, so a change in that bond at the face changes the value by that alone.", "The cut isn't flat, but goes round some atoms.", "The cut breaks 3.8 K–O (2.72 Å) bonds per nm², for the two new faces together.", "In the slab's middle, the orbitals that have a U started from the crystal's own filling. Near its faces they went on from a thinner slab's, which had started from that too. The free atoms were slightly shaken. The outer ions' other fillings weren't searched, and one may lie lower.", "The slab is bare and stoichiometric. A learned potential (PET-OMat) chose its cut and starting positions, from which r²SCAN+U+rVV10 relaxed it, with its middle held. A reconstruction may have been missed.", "The remaining notes are on the crystal's structure and ground state.", "r²SCAN+U+rVV10 can choose the wrong magnetic order, or give one to a crystal that really has none.", "A U can give moments to a compound with one d electron that really has none, as it does the metal SrVO₃, and VO₂, whose ions really pair."], "caution": "Some of these results are doubtful; see the notes after them.", "values": {"surface_energy_J_per_m2": 0.17, "ionisation_energy_eV": 7.57, "electron_affinity_eV": 5.02, "ionisation_energy_hse06_eV": 7.66, "electron_affinity_hse06_eV": 5.02, "gap_at_face_eV": 2.55, "tensile_surface_stress_averaged_over_directions_N_per_m": 0.0, "outer_atoms_move_out_from_slab_middle_A": {"Cl": 0.01}, "moment_within_spheres_of_topmost_atoms_μB": {"Mo": 0.4}, "their_moment_within_spheres_in_the_crystal_μB": {"Mo": 0.4}}, "structure": {"cell": {"a": 10.948, "b": 11.439, "c": 10.179, "beta": 110.25}, "sites": [["K", "4e", 0, 0.0842, 0.25], ["Mo", "8f", 0.1167, 0.2592, 0.6621], ["O", "8f", 0.2422, 0.171, 0.2919], ["Cl", "4e", 0, 0.5908, 0.25], ["Cl", "8f", 0.0108, 0.322, 0.4334], ["Cl", "8f", 0.1352, 0.1632, 0.8793], ["Cl", "8f", 0.1621, 0.0791, 0.5815]], "relaxed_in": "r²SCAN+U+rVV10 (U = 2.7 eV on Mo)", "starting_structure": "a calculated one from the Materials Project", "slab": {"atoms": 72, "thickness_A": 17.2, "surface_cell": {"a": 10.18, "b": 10.95, "gamma": 69.8}}}, "ground_state": {"method": "r²SCAN+U+rVV10", "program": "dft", "energy_above_hull_meV_per_atom": 7, "magnetic_order": "ferromagnetic", "kind_of_order_is_decided_in_this_method": false}, "notes_on_the_results": {"notes": ["In HSE06 the crystal and the slab may have their open shells in different states, so its band edges are less sure.", "Another cut of this face gives 0.14 J/m².", "The remaining notes are on the crystal's structure and ground state.", "The magnetic order is undecided, since the lowest states are too close to rank with confidence.", "The gap depends on the order: in r²SCAN+U+rVV10 and on the same k-points, another state, with opposed spins and no net moment, has a gap that is 0.10 eV wider.", "The gap in r²SCAN+U+rVV10 may be too narrow, but a U on Mo or W can also open a gap in a crystal that is really a metal."]}, "run_times": {"this_property": ["The learned potential PET-OMat, first guess at the structure, which DFT may not use (24 atoms): 14 s on 4 vCPUs (AMD EPYC).", "The learned potential PET-OMat, screening and relaxations of candidate slabs, 3 runs (at most 96 atoms): from 1.9 min (1 face) to 11 min (13 faces) on 16 vCPUs (AMD EPYC), summing to 16 min.", "r²SCAN+U+rVV10 relaxation in a fixed cell, 11 runs (spin-polarised): from 38 s (24 atoms, 20 k-points, 6 steps) to 4.2 min (72 atoms, 4 k-points, cell with vacuum, 10 steps) on 16 vCPUs, summing to 25 min.", "r²SCAN+U+rVV10 single point, 15 runs (spin-polarised): from 15 s (24 atoms, 20 k-points) to 1.8 min (72 atoms, 9 k-points, cell with vacuum) on 16 vCPUs (AMD EPYC), summing to 12 min.", "r²SCAN+U+rVV10 single point with band energies, 5 runs (spin-polarised): from 9 s (24 atoms, 12 k-points, bands at 1 k-point) to 4.0 min (72 atoms, 6 k-points, bands at 17 k-points, cell with vacuum) on 16 vCPUs (AMD EPYC), summing to 15 min.", "HSE06 single point with band energies (24 atoms, 12 k-points, bands at 2 k-points, spin-polarised): 43 s on 16 vCPUs (AMD EPYC).", "HSE06 single point with band energies (24 atoms, 12 k-points, bands at 2 k-points, spin-polarised): 40 s on 32 vCPUs (AMD EPYC).", "PBEsol+U single point, 2 runs (24 atoms, 9 k-points, spin-polarised): 16 s each on 4 vCPUs (AMD EPYC).", "PBEsol+U search for the lowest filling of the orbitals (24 atoms, 9 k-points, spin-polarised, light settings): 52 s on 4 vCPUs (AMD EPYC).", "HSE06 single point, unfinished, 2 runs (48 atoms, 4 k-points, spin-polarised, cell with vacuum): 5.0 to 13 h each on 16 vCPUs (AMD EPYC).", "HSE06 single point, 2 runs (48 atoms, 4 k-points, spin-polarised, cell with vacuum): 23 to 28 min each on 32 vCPUs (AMD EPYC).", "Together these used 326 vCPU-hours.", "These runs were for 4 cuts of its faces together."]}}